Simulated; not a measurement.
{"formula": "Ca5MgSe6", "space_group": "C2/m", "property": "orbital make-up of the electronic states", "method": {"name": "r²SCAN+rVV10, with Löwdin's projections of the states", "program": "our DFT code", "known_error": "In our tests on 61 crystals, our DFT code and VASP agreed within 0.05 eV on a centre and 1 point on a share nine times in ten, but another choice of orbitals often changes a share by 10 to 60% of itself, and typically moves a centre by 0.1 eV, or by 0.3 for an early metal's d and 0.7 for a metal's p."}, "notes": ["Our DFT code projects the states on free atoms' orbitals, made orthogonal by Löwdin's method, and our own script averages over energy, so counts and shares are approximate.", "A shell's centre is the mean energy of the middle 80% of its filled states, over all its element's atoms, and its marks are the means around their 10% and 90% points. Its count includes its share of the bonds, so a formally empty shell has one too.", "Energies are from the valence-band top, and states are counted down to −17 eV. A shell may have gaps between its marks, so its centre is a mean and needn't be a level. Weight in a distant band can pull a mark far out, and the centre too.", "The shares of the highest filled and the lowest empty state are means over any states that are degenerate with them. Those within 0.3 eV can differ, since a flatter band nearby can outweigh that state.", "The rest of the states lies in shells that aren't named, such as most elements' outer s, or in no orbital, as between the atoms. Most metals' empty p shells aren't projected on, so their neighbours' counts and shares take in part of that weight.", "The empty d shell of Ca is projected on for the shares, and not for the counts.", "The d shell of Ca is wide enough to take in part of the neighbours' states, so its weight in the filled states can be too high.", "These states are calculated without spin–orbit coupling, which would split Se 4p.", "The remaining notes are on the crystal's structure and ground state.", "The gap in r²SCAN+rVV10 is typically 20 to 30% too narrow, by our tests."], "structure": {"cell": {"a": 7.151, "b": 12.388, "c": 7.148, "beta": 109.49}, "sites": [["Ca", "2a", 0, 0, 0], ["Ca", "4g", 0, 0.3319, 0], ["Ca", "4h", 0, 0.1663, 0.5], ["Mg", "2d", 0, 0.5, 0.5], ["Se", "4i", 0.2591, 0, 0.7428], ["Se", "8j", 0.2426, 0.3386, 0.7437]], "relaxed_in": "r²SCAN+rVV10", "starting_structure": "a calculated one from the Alexandria database"}, "values": {"filled_shells": {"Se 4p": {"electrons_per_atom": 5.4, "centre_eV": -1.62, "lower_mark_eV": -2.9, "upper_mark_eV": -0.7}}, "shares_within_0.3_eV_of_the_valence_band_top_percent": {"Se 4p": 95, "Ca 3d": 4, "the rest": 1}, "shares_within_0.3_eV_of_the_conduction_band_bottom_percent": {"Ca 3d": 89, "Se 4p": 2, "the rest": 9}, "shares_of_the_highest_filled_state_percent": {"Se 4p": 99, "the rest": 1}, "shares_of_the_lowest_empty_state_percent": {"Ca 3d": 91, "the rest": 8}}, "ground_state": {"method": "r²SCAN+rVV10", "program": "our DFT code", "energy_above_hull_meV_per_atom": 19, "magnetic_order": "none"}, "run_times": {"this_property": ["Our DFT code, r²SCAN+rVV10 single point with density of states, 2 runs (12 atoms, 100 k-points, 900-point k-mesh for the density of states): 40 s each on 16 vCPUs (AMD EPYC).", "Of these, the runs added for the analysis of the shells (methods run: r²SCAN+rVV10) used 11 vCPU-minutes.", "Of these, the runs added for the analysis of the band edges (methods run: r²SCAN+rVV10) used 11 vCPU-minutes.", "A calculation may also rest on runs that weren't added for it."]}}